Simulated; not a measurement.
{"formula": "CuFeS2", "space_group": "I-42d", "property": "the electronic and static permittivities, Born charges and optical vibrations at Γ", "method": {"name": "the dielectric response, starting from the crystal as relaxed in r²SCAN", "program": "our DFT code", "run_in": "PBEsol+U", "as_run": ["Perturbation theory here doesn't take r²SCAN with spin, so the crystal was relaxed again in PBEsol+U, with a U of 3.5 eV on Fe. Its cell is then 1.3% smaller, and its gap on the k-mesh is 0.71 eV."], "by_quantity": ["birefringence: PBEsol+U, of the electrons alone, at long wavelengths, on the crystal relaxed again in that, with a U of 3.5 eV on Fe; in size", "electronic permittivity, static permittivity: PBEsol+U, on the crystal relaxed again in that, with a U of 3.5 eV on Fe", "refractive index: PBEsol+U, of the electrons alone, at long wavelengths, on the crystal relaxed again in that, with a U of 3.5 eV on Fe"], "in_general": "Perturbation theory gives the electronic permittivity and Born charges, without dispersion corrections. Where it can't take the ground state's functional, the crystal is relaxed in another. Harmonic vibrations give the ions' part. Against measurements, r²SCAN's electronic permittivity was typically 5% off (HSE06's 2%), at worst 31% high or 66% low, and the top frequency 3%. Across 120 crystals, r²SCAN's static permittivity was typically 4% off below 20, and 21% above. Our DFT code gives the electrons' response and force constants. A repeat uses VASP. Our own scripts take slopes where VASP gives only forces or Berry phases, impose symmetry and sum rules, find the modes, and apply Gonze and Lee's formulas.", "caveats": ["In our tests on other crystals, without a U, PBEsol's electronic permittivity was typically 10% above measurement, and more at narrow gaps."]}, "notes": ["Our DFT code calculated the response to a field and the vibrations at Γ by perturbation theory in PBEsol+U, for the relaxed crystal, in its magnetic order."], "structure": {"cell": {"a": 5.262, "c": 10.398}, "sites": [["Cu", "4a", 0, 0, 0], ["Fe", "4b", 0, 0, 0.5], ["S", "8d", 0.2548, 0.25, 0.125]], "relaxed_in": "r²SCAN", "starting_structure": "a measured one from the Crystallography Open Database"}, "values": {"electronic_permittivity": 18.46, "static_permittivity": 21.1, "refractive_index": 4.297, "birefringence": 0.06, "lowest_optical_vibration_at_Γ_in_cm⁻¹": 80, "highest_vibration_at_Γ_without_the_longitudinal_shift_in_cm⁻¹": 352, "highest_vibration_at_Γ_with_the_longitudinal_shift_in_cm⁻¹": 372}, "notes_on_the_results": {"notes": ["Perturbation theory here doesn't take r²SCAN with spin, so the crystal was relaxed again in PBEsol+U, with a U of 3.5 eV on Fe. Its cell is then 1.3% smaller, and its gap on the k-mesh is 0.71 eV. In our tests on other crystals, without a U, PBEsol's electronic permittivity was typically 10% above measurement, and more at narrow gaps.", "Electronic permittivity ε∞, with the ions held: 18.63 in the plane of a and b and 18.12 along c, with a mean of 18.46. Well below the gap and above the vibrations, the mean gives a refractive index of 4.297, and the birefringence is 0.060, with the lower index for a field along c.", "Born charges in e, as means over directions: Cu +0.55, Fe +2.86, S −1.70 (principal values −3.02, −1.62 and −0.47).", "Static permittivity, with the ions free and the cell held: 21.3 in the plane of a and b and 20.8 along c, with a mean of 21.1. Of the 2.68 that the ions add to the mean, 0.83 comes from the vibration at 326 cm⁻¹ (kinetic energy 65% S and 32% Fe), 0.67 from that at 352 cm⁻¹ (73% S and 26% Fe) and 0.58 from that at 346 cm⁻¹ (69% S and 31% Fe). The lowest vibration that adds 0.1 or more is at 281 cm⁻¹ (72% S and 23% Cu), and adds 0.17. The polar vibrations' mean frequency, weighted by what each adds and taken over inverse squares, is 292 cm⁻¹. That leaves out those under 100 cm⁻¹, which together add only 0.08.", "Optical vibrations at Γ, without the longitudinal shift, in cm⁻¹: 80* (×2), 93*, 98, 100* (×2), 187* (×2), 196, 281*, 285* (×2), 299, 302, 326* (×2), 327, 342, 346* (×2), 352*. Those marked * are infrared-active. The lowest one's kinetic energy is 70% Cu and 21% S, and the highest one's 73% S and 26% Fe. With the field that a long polar wave brings, the highest frequency in any direction is 372 cm⁻¹."]}, "run_times": {"this_calculation": ["Our DFT code, PBEsol+U single point, 3 runs (8 atoms, spin-polarised): from 7 s (75 k-points) to 20 s (256 k-points) on 4 vCPUs (AMD EPYC), summing to 45 s.", "Our DFT code, PBEsol+U relaxation (8 atoms, 147 k-points, spin-polarised, 5 steps): 45 s on 4 vCPUs (AMD EPYC).", "Our DFT code, PBEsol+U single point with band energies (8 atoms, 245 k-points, bands at 128 k-points, spin-polarised): 14 s on 16 vCPUs (AMD EPYC).", "Our DFT code, PBEsol+U single point with band energies, 2 runs (8 atoms, 245 k-points, spin-polarised): 22 s (bands at 15 k-points) and 25 s (bands at 28 k-points) on 4 vCPUs (AMD EPYC).", "Our DFT code, PBEsol+U DFPT Γ-point phonons, permittivity and Born charges with their ground state (8 atoms, 245 k-points, 384-point k-mesh for the field's response in a reduced basis, spin-polarised): 7.5 min on 16 vCPUs (AMD EPYC).", "Together these used 2.2 vCPU-hours."]}}